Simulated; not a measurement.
{"formula": "Mg4AlB10", "space_group": "P6/mmm", "property": "Bader charges", "method": {"name": "r²SCAN, with Bader's analysis of the density", "program": "our DFT code", "known_error": "In our tests on over 100 crystals, our DFT code's and VASP's mean charges of an element differed by 0.01 e in the median, and by about 0.3 e at most, in perchlorates, where our DFT code's match a calculation with all the electrons."}, "notes": ["Sites are numbered by element in the order of the structure's list, and are given only where an element's atoms differ by 0.05 e or more.", "A Bader charge is not an oxidation state: in a salt it's usually smaller, and in an alloy it also counts how the atoms share the space.", "Our own script averages the atoms' charges, and gives any maximum of the density on a bond between two like atoms of a non-metal or metalloid to those atoms.", "Electrons between the atoms, as in an electride, count as an atom's unless the density has a maximum there."], "values": {"mean_charges_e": {"Mg": 1.67, "Al": 2.37, "B": -0.91}, "charges_of_unlike_sites_e": {"B1": -0.84, "B2": -0.99, "B3": -0.85}, "mean_basin_volumes_Å3": {"Mg": 4.9, "Al": 4.1, "B": 11.6}}, "structure": {"cell": {"a": 3.052, "c": 17.272}, "sites": [["Mg", "2e", 0, 0, 0.1965], ["Mg", "2e", 0, 0, 0.3985], ["Al", "1a", 0, 0, 0], ["B", "2d", "1/3", "2/3", 0.5], ["B", "4h", "1/3", "2/3", 0.091], ["B", "4h", "1/3", "2/3", 0.2964]], "relaxed_in": "r²SCAN", "starting_structure": "a calculated one from the Materials Project"}, "ground_state": {"method": "r²SCAN", "program": "our DFT code", "energy_above_hull_meV_per_atom": 0, "magnetic_order": "none"}, "run_times": {"this_property": ["Our DFT code, r²SCAN single point with Bader charges (15 atoms, 768 k-points): 24 s on 4 vCPUs (AMD EPYC)."]}}